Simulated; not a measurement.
{"formula": "C12H10Br2O3", "space_group": "P-1", "property": "Bader charges", "method": {"name": "r²SCAN+rVV10, with Bader's analysis of the density", "program": "our DFT code", "known_error": "In our tests on over 100 crystals, our DFT code's and VASP's mean charges of an element differed by 0.01 e in the median, and by about 0.3 e at most, in perchlorates, where our DFT code's match a calculation with all the electrons."}, "notes": ["Sites are numbered by element in the order of the structure's list, and are given only where an element's atoms differ by 0.05 e or more.", "A Bader charge is not an oxidation state: in a salt it's usually smaller, and in an alloy it also counts how the atoms share the space.", "Our own script averages the atoms' charges, and gives any maximum of the density on a bond between two like atoms of a non-metal or metalloid to those atoms.", "The remaining notes are on the crystal's structure and ground state.", "In a crystal of molecules, the gap in r²SCAN+rVV10 was typically 35 to 45% narrower than by G₀W₀ in our tests."], "values": {"mean_charges_e": {"C": 0.24, "H": 0.08, "O": -1.15, "Br": -0.09}, "charges_of_unlike_sites_e": {"C1": 0.04, "C2": 0.01, "C3": -0.03, "C4": 0.0, "C5": -0.01, "C6": 1.07, "C7": 0.45, "C8": 1.14, "C9": -0.14, "C10": -0.06, "C11": -0.07, "C12": 0.45, "H1": 0.08, "H2": 0.1, "H3": 0.08, "H4": 0.08, "H5": 0.03, "H6": 0.1, "H7": 0.1, "H8": 0.08, "H9": 0.05, "H10": 0.08, "O1": -1.12, "O2": -1.2, "O3": -1.12, "Br1": -0.15, "Br2": -0.04}, "mean_basin_volumes_Å3": {"C": 8.2, "H": 6.3, "O": 15.1, "Br": 36.6}}, "structure": {"cell": {"a": 6.144, "b": 8.031, "c": 11.532, "alpha": 91.06, "beta": 96.02, "gamma": 89.34}, "sites": [["C", "2i", 0.0648, 0.163, 0.3041], ["C", "2i", 0.1168, 0.8157, 0.8965], ["C", "2i", 0.1095, 0.2077, 0.1783], ["C", "2i", 0.1335, 0.3115, 0.3774], ["C", "2i", 0.1857, 0.8694, 0.7128], ["C", "2i", 0.1882, 0.3864, 0.1876], ["C", "2i", 0.1895, 0.2523, 0.8396], ["C", "2i", 0.2007, 0.9674, 0.8321], ["C", "2i", 0.2001, 0.4342, 0.3126], ["C", "2i", 0.2669, 0.6812, 0.8576], ["C", "2i", 0.305, 0.7119, 0.7478], ["C", "2i", 0.404, 0.193, 0.9026], ["H", "2i", 0.1073, 0.8333, 0.9897], ["H", "2i", 0.127, 0.3169, 0.471], ["H", "2i", 0.106, 0.3468, 0.8878], ["H", "2i", 0.1496, 0.0492, 0.3348], ["H", "2i", 0.2072, 0.2942, 0.7513], ["H", "2i", 0.236, 0.1267, 0.1469], ["H", "2i", 0.3235, 0.5758, 0.9099], ["H", "2i", 0.3917, 0.6354, 0.6894], ["H", "2i", 0.4043, 0.2024, 0.9973], ["H", "2i", 0.4529, 0.7453, 0.1242], ["O", "2i", 0.0596, 0.1043, 0.8346], ["O", "2i", 0.2314, 0.4735, 0.1082], ["O", "2i", 0.4128, 0.0203, 0.8679], ["Br", "2i", 0.3007, 0.9872, 0.5878], ["Br", "2i", 0.3011, 0.644, 0.3675]], "relaxed_in": "r²SCAN+rVV10", "starting_structure": "a measured one from the Crystallography Open Database"}, "ground_state": {"method": "r²SCAN+rVV10", "program": "our DFT code", "energy_above_hull_meV_per_atom": 318, "magnetic_order": "none"}, "notes_on_the_results": {"notes": ["The remaining notes are on the crystal's structure and ground state.", "Its volume ends 6% smaller than in the measured structure from which it began. The calculation leaves out thermal and zero-point expansion."]}, "run_times": {"this_property": ["Our DFT code, r²SCAN+rVV10 single point with Bader charges (54 atoms, 72 k-points): 24 s on 16 vCPUs (AMD EPYC)."]}}